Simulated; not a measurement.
{"material": "amorphous Si₅₉Zn₂₂Al₁₉ oxide", "family": "silicate glasses and oxynitrides", "design": {"base": "Si", "second": "Al", "second_percent": 19, "third": "Zn", "third_percent": 22, "fourth": null, "fourth_percent": 0, "nitrogen": 0}, "nominal_atomic_percent": {"Al": 7.08, "O": 62.76, "Si": 21.97, "Zn": 8.19}, "method": "One cell of this glass, which learned potentials quenched from the melt and DFT then relaxed. One cell's values scatter about the glass's. Springs kept the hot anions from pairing. So fast a quench leaves more disorder than a real glass has, and the composition may really crystallise or unmix. VASP then calculated the cells in r²SCAN+rVV10 at one k-point, without spin. A cell counts as relaxed if no force is over 0.15 eV/Å. A learned potential proposes how the ions follow a strain or a field, and directions in which it slides are pinned. That can leave one cell's modulus a fifth too high. The moduli are Voigt's averages, an upper bound. Neighbours are counted within 1.32 times the cation's usual distance to its three nearest anions, and their means are over the cations. The mean bond length averages each kind of bond's median. The formation energy is from the elements' crystals and molecules, whose runs had their own cutoff and k-meshes, with no correction. The electrons' responses are plain r²SCAN's. The spectrum is of independent electrons on a finer mesh, with the empty bands raised by HSE06's shift. Tauc's line is fitted where α is 30,000 to 200,000 per cm, and no gap is given where it ends well below the cells' lowest transitions. The index is at 633 nm, from ε∞ in a finite field, with that spectrum's dispersion.", "check_against_measurements": {"summary": "Against measurements on dense films and bulk glasses of oxides and oxynitrides, this method's mean error, and its root-mean-square error in a change, were: density 1% low and 5% (45 cases); Young's modulus 18% low and 21% (29 cases); index 1% high and 3% (34 cases); dielectric constant κ 3% low and 37% (76 cases); Tauc gap 13% low and 23% (31 cases, and 1 with no value). Over amorphous materials of all sorts, they were 1% high and 2% for 50 bond lengths, and 1% high and 13% for 53 coordination numbers. No formation energy or thermal conductivity was compared.", "properties": {"density": {"bar": "met", "least_change_taken_as_resolved": "12%"}, "Young's modulus": {"bar": "missed, with an error in a change of 21% (23% among films), against a bar of 11% and 64% for predicting no change", "least_change_taken_as_resolved": "26%"}, "refractive index": {"bar": "missed, with an error in a change of 4.1% among films, against a bar of 3.5% and 19% for predicting no change", "least_change_taken_as_resolved": "7%"}, "dielectric constant κ": {"bar": "missed, with an error in a change of 37% (45% among films), against a bar of 15% and 90% for predicting no change", "least_change_taken_as_resolved": "57%"}, "Tauc gap": {"bar": "missed, with an error in a change of 23%, against a bar of 9% and 39% for predicting no change", "least_change_taken_as_resolved": "26%"}, "mean bond length": {"bar": "missed, with an error in a change of 2.7% among films, against a bar of 2% and 22% for predicting no change", "least_change_taken_as_resolved": "4%"}, "mean coordination number": {"bar": "missed, with an error in a change of 13% (15% among films), against a bar of 10% and 69% for predicting no change", "least_change_taken_as_resolved": "17%"}}}, "atoms_in_the_cell": {"Al": 6, "O": 61, "Si": 22, "Zn": 8}, "density_g_per_cm3": 3.001, "youngs_modulus_gpa": 78.546, "mean_coordination": 4.111, "mean_bond_length_angstrom": 1.739, "formation_energy_ev_per_atom": -2.757, "bulk_modulus_gpa": 44.153, "shear_modulus_gpa": 32.632, "failures": [], "structure_from_the_learned_potential": {"cubic_cell_side_angstrom": 10.869, "positions_angstrom": {"Al": [[8.213, 6.353, 1.995], [7.734, 3.455, 0.853], [8.681, 5.727, 7.718], [5.378, 1.447, 6.796], [2.318, 2.329, 5.837], [1.141, 1.432, 10.861]], "O": [[3.693, 0.214, 3.022], [7.018, 10.137, 1.571], [6.681, 6.287, 7.598], [9.75, 9.3, 9.932], [2.398, 6.887, 0.414], [9.145, 3.788, 10.804], [1.96, 0.154, 10.031], [4.159, 5.646, 6.637], [1.041, 10.425, 4.766], [10.188, 4.663, 8.521], [4.634, 7.058, 10.098], [5.649, 1.884, 8.402], [7.955, 9.944, 4.57], [5.403, 10.483, 6.369], [6.886, 1.959, 5.965], [2.088, 2.16, 4.093], [8.862, 2.843, 4.825], [5.522, 0.244, 10.447], [2.783, 5.689, 8.886], [10.144, 0.796, 8.66], [5.082, 8.911, 3.598], [7.189, 5.008, 1.56], [10.452, 0.749, 0.371], [10.122, 9.306, 3.221], [4.928, 8.071, 7.397], [0.808, 1.671, 6.736], [6.533, 2.723, 10.774], [2.347, 8.362, 9.206], [9.942, 1.025, 3.63], [9.758, 10.588, 6.35], [8.06, 0.382, 10.208], [4.023, 2.446, 10.4], [3.866, 1.782, 6.137], [7.147, 8.855, 10.088], [8.148, 4.274, 6.849], [7.279, 7.51, 3.011], [1.558, 6.391, 6.848], [9.545, 5.937, 2.99], [1.112, 10.043, 7.711], [0.324, 5.285, 4.889], [2.841, 4.467, 0.672], [3.076, 9.084, 5.91], [1.29, 5.611, 2.497], [8.57, 6.894, 9.142], [3.989, 9.024, 1.223], [10.623, 3.525, 2.96], [8.206, 2.519, 2.262], [3.675, 10.285, 8.209], [4.578, 3.137, 2.189], [1.216, 0.211, 2.361], [0.357, 5.348, 0.049], [2.162, 3.863, 6.89], [0.59, 8.0, 5.213], [6.547, 4.316, 4.663], [8.783, 7.547, 0.84], [5.879, 7.101, 5.19], [0.716, 2.939, 9.908], [2.504, 8.698, 3.439], [2.336, 2.039, 1.364], [9.671, 6.768, 6.554], [4.906, 6.337, 2.782]], "Si": [[7.521, 3.497, 5.603], [6.871, 10.367, 0.016], [0.262, 6.529, 5.917], [3.752, 9.477, 2.695], [2.239, 9.957, 8.904], [3.041, 7.033, 9.766], [2.701, 5.344, 7.296], [4.246, 9.492, 6.953], [10.842, 5.103, 3.309], [5.431, 6.649, 6.654], [10.471, 4.181, 10.085], [0.085, 10.658, 3.416], [9.624, 0.084, 10.049], [8.69, 8.089, 10.209], [5.797, 7.378, 3.615], [1.846, 9.02, 4.877], [5.493, 1.834, 9.973], [9.387, 2.536, 3.3], [0.041, 0.311, 7.312], [2.413, 1.23, 2.848], [1.673, 5.527, 0.943], [3.621, 3.092, 0.947]], "Zn": [[8.305, 9.302, 2.58], [5.807, 4.366, 2.925], [4.405, 7.172, 1.158], [0.482, 3.236, 7.856], [6.235, 7.419, 9.124], [6.146, 10.066, 4.689], [9.556, 8.959, 5.236], [8.439, 0.812, 5.424]]}}, "structure_relaxed_by_dft": {"cubic_cell_side_angstrom": 10.804, "positions_angstrom": {"Al": [[8.169, 6.306, 2.003], [7.682, 3.446, 0.838], [8.604, 5.725, 7.653], [5.358, 1.427, 6.722], [2.296, 2.306, 5.794], [1.137, 1.466, 10.764]], "O": [[3.682, 0.234, 2.979], [6.959, 10.118, 1.618], [6.67, 6.219, 7.559], [9.711, 9.281, 9.904], [2.388, 6.882, 0.449], [9.067, 3.81, 10.703], [1.939, 0.158, 9.966], [4.115, 5.632, 6.607], [1.078, 10.336, 4.767], [10.135, 4.7, 8.44], [4.639, 6.959, 10.064], [5.623, 1.877, 8.324], [7.847, 9.847, 4.563], [5.411, 10.418, 6.305], [6.863, 1.939, 5.885], [2.05, 2.169, 4.055], [8.834, 2.868, 4.762], [5.46, 0.265, 10.398], [2.771, 5.615, 8.878], [10.075, 0.8, 8.591], [5.05, 8.874, 3.541], [7.129, 4.98, 1.558], [10.384, 0.814, 0.377], [10.051, 9.19, 3.263], [4.941, 8.023, 7.41], [0.789, 1.638, 6.667], [6.473, 2.746, 10.687], [2.376, 8.298, 9.142], [9.867, 0.979, 3.638], [9.692, 10.451, 6.312], [7.992, 0.405, 10.169], [3.971, 2.465, 10.307], [3.853, 1.752, 6.046], [7.107, 8.813, 10.083], [8.133, 4.245, 6.804], [7.236, 7.461, 2.997], [1.491, 6.321, 6.889], [9.46, 5.855, 3.032], [1.113, 9.949, 7.659], [0.304, 5.171, 4.913], [2.813, 4.466, 0.709], [3.123, 8.963, 5.846], [1.275, 5.604, 2.534], [8.541, 6.901, 9.067], [4.017, 8.999, 1.142], [10.586, 3.467, 2.886], [8.16, 2.467, 2.212], [3.668, 10.243, 8.139], [4.553, 3.087, 2.178], [1.188, 0.184, 2.358], [0.343, 5.357, 0.07], [2.155, 3.814, 6.855], [0.673, 7.869, 5.118], [6.496, 4.322, 4.649], [8.767, 7.485, 0.853], [5.854, 7.093, 5.186], [0.707, 2.963, 9.819], [2.504, 8.644, 3.351], [2.301, 2.028, 1.34], [9.57, 6.811, 6.433], [4.851, 6.296, 2.81]], "Si": [[7.497, 3.486, 5.551], [6.807, 10.326, 0.055], [0.266, 6.474, 5.873], [3.743, 9.436, 2.617], [2.243, 9.891, 8.847], [3.043, 6.972, 9.735], [2.672, 5.293, 7.288], [4.262, 9.427, 6.902], [10.774, 5.03, 3.321], [5.41, 6.606, 6.635], [10.406, 4.205, 10.004], [0.086, 10.541, 3.442], [9.56, 0.127, 9.999], [8.661, 8.063, 10.171], [5.76, 7.351, 3.616], [1.883, 8.923, 4.817], [5.441, 1.844, 9.894], [9.341, 2.489, 3.253], [0.037, 0.275, 7.252], [2.373, 1.224, 2.822], [1.652, 5.532, 0.977], [3.586, 3.081, 0.939]], "Zn": [[8.257, 9.243, 2.595], [5.737, 4.353, 2.919], [4.406, 7.13, 1.176], [0.425, 3.222, 7.758], [6.224, 7.37, 9.097], [6.042, 10.171, 4.524], [9.371, 8.75, 5.298], [8.402, 0.759, 5.38]]}}, "run_times": ["melt and quench on the learned potential PET-MAD-S 1.6 (with VASP's single points, to correct its pressure), 6 runs (97 to 102 atoms): 3,173 to 7,192 s each on 4 vCPUs (AMD EPYC, Intel Xeon).", "r²SCAN+rVV10 relaxation in VASP, 6 runs (97 to 102 atoms): 665 to 2,712 s each on 16 vCPUs (AMD EPYC).", "r²SCAN response to a field in VASP, 4 runs (97 to 102 atoms): 863 to 2,406 s each on 16 vCPUs (AMD EPYC, Intel Xeon).", "r²SCAN response to a field in VASP (again, by damped steps, as the Born charges had missed their sum rule), 3 runs (97 to 102 atoms): 1,910 to 2,730 s each on 16 vCPUs (AMD EPYC).", "r²SCAN+rVV10 force constants in VASP, 4 runs (97 to 102 atoms): 884 to 1,217 s each on 16 vCPUs (AMD EPYC).", "r²SCAN+rVV10 elastic constants in VASP, 6 runs (97 to 102 atoms): 1,546 to 3,375 s each on 16 vCPUs (AMD EPYC).", "HSE06 levels in VASP, 4 runs (97 to 102 atoms): 150 to 351 s each on 16 vCPUs (AMD EPYC).", "r²SCAN optical spectrum in VASP, 4 runs (97 to 102 atoms): 478 to 1,034 s each on 16 vCPUs (AMD EPYC, Intel Xeon)."]}